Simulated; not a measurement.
{"formula": "CsAmTe4", "space_group": "P4/nbm", "property": "magnetic ground state among collinear orders", "method": {"name": "r²SCAN+rVV10", "program": "dft", "known_error": "On compounds of Ce, Yb and the actinides in our tests, it told rightly whether a magnet has a net moment or is an antiferromagnet in 29 of 41, and gave moments to 30 of 43 that have no magnetic order."}, "notes": ["The moments are spins alone, and a site's is that within a sphere whose radius is about 0.4 of its atom's shortest bond.", "The values with spin–orbit coupling rest on a further run, with no atom moved and the spins started along c. All the others leave it out.", "Nearly all the compounds of Am from which the hull is built are copies of like elements' compounds, so a missing competing phase is likelier than usual.", "A partly filled 5f shell has several states in r²SCAN, and a calculation can end in one that is up to 0.1 eV per atom above the lowest, with another gap and another ranking of the magnetic orders. In our tests, r²SCAN's volumes for metals with moments on americium ran from 4 to 15% too large. In our tests against measurement, r²SCAN bound trivalent americium too weakly, by about 0.8 eV for each Am atom, and tetravalent by 0.4. So it can make americium divalent where it really isn't.", "The moments on americium are the spins alone, without the orbital moment. In trivalent americium, the usual kind, the orbital moment cancels the spin, so americium may really have no moment.", "DFT can miss strong correlation in the 5f bands of americium, so the real states at the Fermi level may be quite different.", "r²SCAN+rVV10 can give a metal moments that are too large, or that the real one lacks, and can choose the wrong order."], "caution": "Some of these results are doubtful; see the notes after them.", "structure": {"origin_choice": 2, "cell": {"a": 6.842, "c": 9.683}, "sites": [["Cs", "2a", 0.25, 0.25, 0], ["Am", "2b", 0.25, 0.25, 0.5], ["Te", "8m", 0.1058, 0.8942, 0.2986]], "relaxed_in": "r²SCAN+rVV10", "starting_structure": "a guess, made by putting other elements into another crystal's structure, with its cell estimated from like compounds, by learned potentials and a fit to DFT's volumes"}, "values": {"magnetic_order": "antiferromagnetic", "kind_of_order_is_decided_in_this_method": false, "net_moment_μB_per_formula_unit": 0.0, "site_moments_μB": {"Am": [6.36, -6.36], "Te": [0.06, -0.06, 0.0]}, "with_spin_orbit": {"sizes_of_spin_moments_μB": {"Am": 6.14}}, "without_it_on_the_same_k_points": {"sizes_of_spin_moments_μB": {"Am": 6.37}}, "list_of_orders": [{"order": "the ground state's order (spins opposed in half of the Am–Am pairs at 4.83 Å, all at 6.83 Å and none at 9.70 Å)", "energy_meV_per_magnetic_atom": -4.0}, {"order": "spins opposed in half of the Am–Am pairs at 4.83 Å, all at 6.83 Å and all at 9.70 Å", "energy_meV_per_magnetic_atom": -4.0}, {"order": "parallel spins", "energy_meV_per_magnetic_atom": 0}, {"order": "spins opposed in none of the Am–Am pairs at 4.83 Å, none at 6.83 Å and all at 9.70 Å", "energy_meV_per_magnetic_atom": 0.1}, {"order": "spins opposed in all of the Am–Am pairs at 4.83 Å, none at 6.83 Å and all at 9.70 Å", "energy_meV_per_magnetic_atom": 16.8}]}, "ground_state": {"method": "r²SCAN+rVV10", "program": "dft", "energy_above_hull_meV_per_atom": 9}, "notes_on_the_results": {"notes": ["By their coarse meshes of k-points, the list's energies can be several meV off.", "The magnetic order is undecided, since the lowest states are too close to rank with confidence. One of them has a net moment of 6.3 μB per formula unit, and the values are for another. Spins are opposed in half of the Am–Am pairs at 4.84 Å and in all at 6.84 Å. The spins form alternating (110) layers, 4.8 Å apart.", "This is the lowest state found from ten collinear starts. The list's distances and energies, per Am, are from rougher runs with fewer k-points, on the structure relaxed from parallel spins. With the two compared states relaxed and with the full k-points, this state lies 1.8 meV per Am below parallel spins. The list leaves out further states, from +10.0 up.", "In its magnetic order, a distortion strains the crystal by up to 0.2%, which is averaged out in the structure that is given.", "Spin–orbit coupling takes the ground state's density of states at the Fermi level from 0.48 to 0.88 per eV per atom. So large a change may come from a sharp peak, and is then unreliable."]}}